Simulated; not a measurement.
{"formula": "Sc2Pd3Cu3", "space_group": "Pmmm", "property": "relaxed structure and formation energy", "method": {"name": "r²SCAN", "program": "dft", "known_error": "On alloys and other crystals with few anions or none in our tests, it missed measured formation enthalpies by 0.05 eV per atom and volumes by 1.5% on average. Its competing phases and elements may have used any of our builds. Put on one zero, their energies agreed within 0.13 meV per atom in nine of ten, but about one magnetic run in fifty ended in another state."}, "notes": ["A learned potential took the relaxation's first steps, and DFT finished it. No distortion of lower symmetry was looked for, except any that an order of spins or orbitals brings, so the crystal may be unstable against one.", "The hull is built from a list of measured and predicted phases of these elements, in the same method. Most of those were relaxed by a learned potential and then loosely by DFT, which in a few left the potential's cell as it was.", "In our tests the cohesive energies of 22 transition metals missed by 0.4 eV per atom on average, and a compound carries its elements' errors in proportion.", "The states at the Fermi level are averaged over about 0.1 eV.", "A label such as Pd1 counts that element's sites, in the structure's order.", "The formation energy is relative to hcp Sc (ferromagnetic in r²SCAN, unlike the real metal; the moments lower that metal by about 40 meV per Sc atom), fcc Pd (ferromagnetic in r²SCAN, unlike the real metal; the moments lower that metal by about 10 meV per Pd atom) and fcc Cu.", "Our list of phases has no other structure of this formula, so none was compared."], "structure": {"cell": {"a": 3.954, "b": 3.991, "c": 7.519}, "sites": [["Sc", "2q", 0, 0, 0.2475], ["Pd", "1b", 0.5, 0, 0], ["Pd", "1e", 0, 0.5, 0], ["Pd", "1g", 0, 0.5, 0.5], ["Cu", "1d", 0.5, 0, 0.5], ["Cu", "2t", 0.5, 0.5, 0.2558]], "relaxed_in": "r²SCAN", "before_relaxation": {"source": "a calculated one from the Alexandria database", "space_group": "Pmmm", "cell": {"a": 3.991, "b": 4.063, "c": 7.544}, "sites": [["Sc", "2q", 0, 0, 0.2482], ["Pd", "1b", 0.5, 0, 0], ["Pd", "1e", 0, 0.5, 0], ["Pd", "1g", 0, 0.5, 0.5], ["Cu", "1d", 0.5, 0, 0.5], ["Cu", "2t", 0.5, 0.5, 0.2559]]}}, "values": {"formation_energy_eV_per_atom": -0.514, "energy_above_hull_meV_per_atom": 90, "cohesive_energy_eV_per_atom": 4.52, "band_gap_eV": 0.0, "states_at_fermi_level_per_eV_per_atom": 0.56, "unenhanced_sommerfeld_coefficient_mJ_per_K2_per_mol_of_atoms": 1.32, "density_g_per_cm3": 8.39, "volume_Å3_per_atom": 14.83, "magnetic_order": "none", "dimensions_of_bonding": 3, "is_polar": false, "nearest_neighbours_Å": {"Pd–Cu": 2.7, "Cu–Cu": 2.71, "Sc–Pd": 2.72}, "neighbours": {"Sc": "6 Pd (2 at 2.72, 2 at 2.73 and 2 at 2.75 Å) and 6 Cu (2 at 2.74 and 4 at 2.81 Å) [cuboctahedron]", "Pd1": "4 Sc at 2.72 Å, 4 Cu at 2.77 Å and 4 Pd at 2.81 Å [cuboctahedron]", "Pd2": "4 Sc at 2.73 Å, 4 Cu at 2.76 Å and 4 Pd at 2.81 Å [cuboctahedron]", "Pd3": "8 Cu (4 at 2.70 and 4 at 2.81 Å) and 4 Sc at 2.75 Å [cuboctahedron]", "Cu1": "4 Cu at 2.71 Å, 4 Sc at 2.74 Å and 4 Pd at 2.81 Å [cuboctahedron]", "Cu2": "6 Pd (2 at 2.70, 2 at 2.76 and 2 at 2.77 Å), 2 Cu at 2.71 Å and 4 Sc at 2.81 Å [cuboctahedron]"}, "shortest_distances_of_other_pairs_Å": {"Sc–Sc": 3.72}, "lowest_mixture_of_other_formulas": [{"formula": "ScPdCu4", "space_group": "F-43m", "share_of_atoms": 0.5, "formation_energy_eV_per_atom": -0.35, "structure_is_from": "OQMD"}, {"formula": "Sc2Pd5Cu", "space_group": "Pbam", "share_of_atoms": 0.333, "formation_energy_eV_per_atom": -0.832, "structure_is_by_analogy": true}, {"formula": "ScPd", "space_group": "Pm-3m", "share_of_atoms": 0.167, "formation_energy_eV_per_atom": -0.908, "structure_is_from": "the Materials Project"}], "energy_above_that_mixture_meV_per_atom": 90}, "notes_on_the_results": {"notes": ["No lower state came from starting with parallel or opposed spins."]}, "run_times": {"relaxation_and_ground_state": ["The learned potential PET-MAD, first guess at the structure, which DFT may not use (8 atoms): 19 s on 4 vCPUs (AMD EPYC).", "r²SCAN single point, 10 runs (8 atoms): from 8 s (280 k-points, light settings) to 20 s (800 k-points) on 4 vCPUs (AMD EPYC), summing to 2.1 min.", "r²SCAN single point, 4 runs (16 atoms, spin-polarised, light settings): from 9 s to 24 s (both of those: 160 k-points) on 16 vCPUs, summing to 61 s.", "r²SCAN relaxation, 2 runs (8 atoms): 9 s (320 k-points, 6 steps) and 16 s (800 k-points, 5 steps) on 16 vCPUs (AMD EPYC).", "r²SCAN single point with band energies (8 atoms, 392 k-points, bands at 304 k-points): 11 s on 16 vCPUs (Intel Xeon).", "Together these used 35 vCPU-minutes."]}}